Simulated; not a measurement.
{"formula": "CaMnAs2", "space_group": "P4/nmm", "property": "relaxed structure and formation energy", "method": {"name": "r²SCAN", "program": "dft", "known_error": "On magnetic metals in our tests, it missed measured formation enthalpies by 0.08 eV per atom and volumes by 2% on average. Its competing phases and elements may have used any of our builds. Put on one zero, their energies agreed within 0.13 meV per atom in nine of ten, but about one magnetic run in fifty ended in another state."}, "notes": ["A learned potential took the relaxation's first steps, and DFT finished it. No distortion of lower symmetry was looked for, except any that an order of spins or orbitals brings, so the crystal may be unstable against one.", "The hull is built from a list of measured and predicted phases of these elements, in the same method. Most of those were relaxed by a learned potential and then loosely by DFT, which in a few left the potential's cell as it was.", "In our tests the cohesive energies of 22 transition metals missed by 0.4 eV per atom on average, and a compound carries its elements' errors in proportion.", "The states at the Fermi level are averaged over about 0.1 eV.", "A label such as As1 counts that element's sites, in the structure's order.", "Our list of phases has no other structure of this formula, so none was compared.", "r²SCAN can give a metal moments that are too large, or that the real one lacks, and can choose the wrong order."], "structure": {"origin_choice": 2, "cell": {"a": 3.975, "c": 10.65}, "sites": [["Ca", "2c", 0.25, 0.25, 0.2813], ["Mn", "2a", 0.75, 0.25, 0], ["As", "2b", 0.75, 0.25, 0.5], ["As", "2c", 0.25, 0.25, 0.8528]], "relaxed_in": "r²SCAN", "before_relaxation": {"source": "a calculated one from the Alexandria database", "space_group": "P4/nmm", "origin_choice": 2, "cell": {"a": 3.865, "c": 10.467}, "sites": [["Ca", "2c", 0.25, 0.25, 0.2726], ["Mn", "2a", 0.75, 0.25, 0], ["As", "2b", 0.75, 0.25, 0.5], ["As", "2c", 0.25, 0.25, 0.8597]]}}, "values": {"formation_energy_eV_per_atom": -0.879, "energy_above_hull_meV_per_atom": 25, "cohesive_energy_eV_per_atom": 3.64, "band_gap_eV": 0.0, "states_at_fermi_level_per_eV_per_atom": 0.16, "unenhanced_sommerfeld_coefficient_mJ_per_K2_per_mol_of_atoms": 0.39, "density_g_per_cm3": 4.83, "volume_Å3_per_atom": 21.04, "magnetic_order": "antiferromagnetic", "kind_of_order_is_decided_in_this_method": true, "net_moment_μB_per_formula_unit": 0.0, "dimensions_of_bonding": 3, "is_polar": false, "nearest_neighbours_Å": {"Mn–As": 2.53, "As–As": 2.81, "Ca–As": 3.06}, "neighbours": {"Ca": "8 As (4 at 3.06 and 4 at 3.15 Å)", "Mn": "4 As at 2.53 Å and 4 Mn at 2.81 Å [MnAs₄ tetrahedron, angles 103 to 113°]", "As1": "4 As at 2.81 Å and 4 Ca at 3.06 Å", "As2": "4 Mn at 2.53 Å and 4 Ca at 3.15 Å"}, "shortest_distances_of_other_pairs_Å": {"Ca–Mn": 3.6, "Ca–Ca": 3.98}, "lowest_mixture_of_other_formulas": [{"formula": "CaMn2As2", "space_group": "P-3m1", "share_of_atoms": 0.625, "formation_energy_eV_per_atom": -0.918, "structure_is_from": "the Materials Project"}, {"formula": "CaAs3", "space_group": "P-1", "share_of_atoms": 0.25, "formation_energy_eV_per_atom": -0.675, "structure_is_from": "the Materials Project"}, {"formula": "CaAs", "space_group": "P-62m", "share_of_atoms": 0.125, "formation_energy_eV_per_atom": -1.288, "structure_is_from": "the Materials Project"}], "energy_above_that_mixture_meV_per_atom": 25}, "notes_on_the_results": {"notes": ["Through its 8 As, Ca shares faces with 4 Ca, edges with 4 Ca and 4 Mn, and corners with 4 Ca and 8 Mn. Through its 4 As, Mn shares edges with 4 Ca and 4 Mn, and corners with 8 Ca and 4 Mn (Mn–As–Mn 103°).", "The formation energy is relative to fcc Ca, antiferromagnetic δ-Mn (lower in r²SCAN than its usual form) and black As (not its usual form).", "The relaxed crystal is itself among the listed phases, one built by analogy.", "It has no gap, as the valence and conduction bands overlap, by at least 0.36 eV."]}, "run_times": {"relaxation_and_ground_state": ["The learned potential PET-OMat, first guess at the structure, which DFT may not use (8 atoms): 11 s on 4 vCPUs (AMD EPYC).", "r²SCAN single point, 9 runs (spin-polarised): from 12 s (8 atoms, 72 k-points) to 45 s (8 atoms, 588 k-points) on 4 vCPUs (AMD EPYC), summing to 3.5 min.", "r²SCAN single point, 5 runs (spin-polarised, light settings): from 9 s (16 atoms, 100 k-points) to 27 s (32 atoms, 64 k-points) on 16 vCPUs (AMD EPYC), summing to 74 s.", "r²SCAN relaxation, 3 runs (8 atoms, spin-polarised): from 13 s (256 k-points, 7 steps) to 22 s (256 k-points, 6 steps) on 16 vCPUs (AMD EPYC), summing to 51 s.", "r²SCAN single point with band energies, 3 runs (8 atoms, 588 k-points, spin-polarised): from 17 s (bands at 20 k-points) to 34 s (bands at 415 k-points) on 16 vCPUs (AMD EPYC), summing to 78 s.", "r²SCAN single point with band energies (8 atoms, 588 k-points, bands at 10 k-points, spin-polarised): 48 s on 4 vCPUs (AMD EPYC).", "Together these used 72 vCPU-minutes."]}}